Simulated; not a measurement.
{"formula": "C6H4N2O2S", "space_group": "P2_1/c", "property": "effective masses", "method": {"name": "r²SCAN+rVV10 without spin–orbit coupling or phonons, as the bare bands' conductivity masses, averaged over each edge's carriers at 300 K", "program": "The DFT code and BoltzTraP2 26.3.1"}, "notes": ["A carrier's mass is the harmonic mean over directions.", "The distance to the next band is the least at one k-point, among the states within 0.1 eV of the edge.", "Values are capped at 50 mₑ. A heavier mass is only rough, and the interpolation's noise can make it far too light.", "Coordinates of k are in the reciprocal axes of the conventional cell.", "The remaining notes are on the crystal's structure and ground state.", "In a crystal of molecules, the gap in r²SCAN+rVV10 was typically 35 to 45% narrower than by G₀W₀ in our tests."], "values": {"electron_mass_mₑ": 9.1, "electron_masses_by_direction_mₑ": {"at 2° from c": 5.3, "along b": 7.8, "at 2° from the normal to the bc plane": "over 50"}, "electron_density_of_states_mass_mₑ": 11, "effective_density_of_conduction_states_at_300_K_per_cm3": 9.3e+20, "conduction_bottom_at": "zone-boundary point k = (0.5, 0, 0)", "distance_to_the_next_conduction_band_eV": 0.0, "hole_mass_mₑ": 5.6, "hole_masses_by_direction_mₑ": {"at 15° from [10−1]": 4.4, "at 2° from [101]": 5.3, "along b": 8.2}, "hole_density_of_states_mass_mₑ": 5.5, "effective_density_of_valence_states_at_300_K_per_cm3": 3.2e+20, "valence_top_at": "zone-boundary point k = (0.5, 0, 0)", "distance_to_the_next_valence_band_eV": 0.0}, "structure": {"cell": {"a": 5.084, "b": 19.935, "c": 6.837, "beta": 100.98}, "sites": [["C", "4e", 0.0244, 0.1952, 0.1086], ["C", "4e", 0.0452, 0.2337, 0.6178], ["C", "4e", 0.1071, 0.6324, 0.9482], ["C", "4e", 0.1488, 0.1257, 0.6548], ["C", "4e", 0.1682, 0.0925, 0.1585], ["C", "4e", 0.2494, 0.1915, 0.6985], ["H", "4e", 0.1933, 0.5549, 0.5073], ["H", "4e", 0.261, 0.5974, 1.0134], ["H", "4e", 0.2519, 0.0788, 0.694], ["H", "4e", 0.4445, 0.2057, 0.7797], ["O", "4e", 0.1734, 0.6983, 0.9728], ["O", "4e", 0.2413, 0.158, 0.1949], ["N", "4e", 0.0835, 0.595, 0.442], ["N", "4e", 0.1768, 0.6589, 0.4766], ["S", "4e", 0.3649, 0.0277, 0.234]], "relaxed_in": "r²SCAN+rVV10", "starting_structure": "a measured one from the Crystallography Open Database"}, "ground_state": {"method": "r²SCAN+rVV10", "program": "dft", "energy_above_hull_meV_per_atom": 356, "magnetic_order": "none"}, "notes_on_the_results": {"notes": ["Electrons, whose edge lies at the zone-boundary point k = (0.5, 0, 0): 5.29 mₑ at 2° from c, 7.82 along b and 86 at 2° from the normal to the bc plane, with a harmonic mean of 9.14. Their density-of-states mass, with all bands and valleys, is 11.1 mₑ. At the edge's own wavevector, the next band lies 0.09 eV higher. Among the states within 0.1 eV of the edge, that vertical distance falls to zero."], "on_the_method": {"known_error": "We have no test on crystals of molecules or on bands as narrow as its electrons' and holes', whose masses depend strongly on the functional, and whose real carriers often hop as small polarons."}}, "run_times": {"this_property": ["r²SCAN+rVV10 single point with band energies, 6 runs (60 atoms, 16 k-points): from 12 s (bands at 1 k-point) to 1.7 min (bands at 320 k-points) on 16 vCPUs, summing to 5.7 min.", "BoltzTraP2, band interpolation and Boltzmann transport (60 atoms, 8 bands, 440 irreducible k-points): 4 s on 4 vCPUs (AMD EPYC).", "Together these used 91 vCPU-minutes."]}}